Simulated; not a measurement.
{"series": "SiH3CH3* → CH3* + SiH3* on NbSi₂(10-12)", "what_changes": "the layer that covers the face", "about": "These values are gathered from the members' own records, and the series may have further members that aren't given here. A pair of members is compared in the methods that have both. The methods disagree on it if two put it in opposite orders, each by more than any stated margin, and it's otherwise too close to tell if one is within that margin. Signs are counted likewise. A percentage is null where the mean size is within the margin. Agreement between methods doesn't show that they're right.", "quantities": [{"quantity": "the top above the free molecule, in eV", "methods_and_checks": ["Plane-wave PAW DFT. rev-vdW-DF2 made the structures and vibrations, from starts that learned potentials proposed, and r²SCAN+rVV10, optB88-vdW and RPBE are single points on those structures. optB88-vdW is close kin to rev-vdW-DF2, so their agreement shows little. RPBE has no dispersion, so it binds large fragments too weakly, to the slab and to each other. A star marks what is adsorbed. Energies are electronic, with no zero-point energy unless they say so. PET-MAD ran with D3 dispersion. A covered cell keeps its whole layer, and no barrier to getting through that is counted. Against 15 barriers of small molecules on Ru, Rh, Ir and NiAl, derived from measurements (three are those of functionals that match molecular beams, one of them RPBE), the mean absolute error was 0.41 eV (46% of the mean size) in rev-vdW-DF2, 0.50 (55%) in r²SCAN+rVV10, 0.35 (39%) in optB88-vdW and 0.16 (18%) in RPBE. On average rev-vdW-DF2 put the 7 from the gas 0.56 eV (77%) too low, the 5 splittings on the surface 0.29 eV (31%) too low and the 3 recombinations 0.28 eV (22%) too high. In rev-vdW-DF2, 29 differences between them of over 0.2 eV (0.87 on average) were 58% off, and 86% had the right sign. So rev-vdW-DF2 missed our pass mark (0.2 eV and 25%, with differences under 50% off and 85% right in sign). RPBE met it. Trends between faces are barely tested. No measured case had a halogen, a precursor or a large ligand, or was on Mo or a silicide. That check is of clean faces. Among spectators only two values were checked, water's binding among O on Ru and CO's barrier to burning among O on Rh (with 0.44 of a layer, against the measured 0.5), and the mean absolute error was 0.18 eV (20% of the mean size) in rev-vdW-DF2, 0.33 (37%) in r²SCAN+rVV10, 0.18 (21%) in optB88-vdW and 0.27 (30%) in RPBE. These are too few for a pass."], "members": [{"member": "none", "rev-vdW-DF2": 0.37, "r²SCAN+rVV10": 0.37, "optB88-vdW": 0.59, "RPBE": 1.21}, {"member": "N(CH3)2*, 6 in the cell, or 3.9 a nm²", "note": "Its own record lists doubts. ", "r²SCAN+rVV10": 1.64, "optB88-vdW": 1.95, "RPBE": 3.16}, {"member": "I*, 8 in the cell, or 5.2 a nm²", "note": "Its own record lists doubts. ", "rev-vdW-DF2": 1.44, "r²SCAN+rVV10": 1.52, "optB88-vdW": 1.66, "RPBE": 2.54}, {"member": "Br*, 10 in the cell, or 6.5 a nm²", "note": "Its own record lists doubts. ", "r²SCAN+rVV10": 1.55, "optB88-vdW": 1.53, "RPBE": 2.6}, {"member": "CH3*, 12 in the cell, or 7.8 a nm²", "note": "On the lowest proposed path DFT couldn't converge this step's saddle, so the barrier is only an estimate, which may be too high or too low. Its own record lists doubts. ", "rev-vdW-DF2": 1.2, "r²SCAN+rVV10": 1.19, "optB88-vdW": 1.44, "RPBE": 2.5}, {"member": "CH3O*, 12 in the cell, or 7.8 a nm²", "note": "On the lowest proposed path DFT couldn't converge this step's saddle, so the barrier is only an estimate, which may be too high or too low. Its own record lists doubts. ", "rev-vdW-DF2": 2.04, "r²SCAN+rVV10": 2.1, "optB88-vdW": 2.12, "RPBE": 3.67}, {"member": "Cl*, 14 in the cell, or 9.1 a nm²", "note": "On the lowest proposed path DFT couldn't converge this step's saddle, so the barrier is only an estimate, which may be too high or too low. Its own record lists doubts. ", "rev-vdW-DF2": 1.05, "r²SCAN+rVV10": 1.08, "optB88-vdW": 1.2, "RPBE": 2.27}, {"member": "Si*, 21 in the cell, or 13.7 a nm²", "note": "Its own record lists doubts. ", "rev-vdW-DF2": 1.22, "r²SCAN+rVV10": 1.19, "optB88-vdW": 1.26, "RPBE": 2.09}, {"member": "F*, 25 in the cell, or 16.3 a nm²", "note": "Its own record lists doubts. ", "rev-vdW-DF2": 4.29, "r²SCAN+rVV10": 4.66, "optB88-vdW": 4.37, "RPBE": 5.23}, {"member": "Nb*, 26 in the cell, or 16.9 a nm²", "note": "On the lowest proposed path DFT couldn't converge this step's saddle, so the barrier is only an estimate, which may be too high or too low. Its own record lists doubts.", "r²SCAN+rVV10": -2.16, "optB88-vdW": -1.62, "RPBE": -0.97}]}]}